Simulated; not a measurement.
{"formula": "Mg2(AsO4)F", "space_group": "Cc", "property": "refractive index and optical absorption", "method": {"name": "r²SCAN by independent particles, moved to HSE06's gap, without excitons, local fields, phonons or spin–orbit coupling", "program": "dft", "known_error": "In our tests on 54 crystals with direct gaps over 1.2 eV, it missed the refractive index measured below the gap by 3% on average, while Abbe numbers were about a quarter too high, and absorption near the edge was often only half the measured."}, "notes": ["The onsets share the error of HSE06's gap. In our tests on 19 crystals other than halides to which it gave over 6 eV, HSE06 missed the measured gap, mostly an edge of absorption, by 0.65 eV on average, and was usually too narrow.", "The remaining notes are on the crystal's structure and ground state.", "The gap in r²SCAN is typically 20 to 30% too narrow, by our tests."], "values": {"refractive_index_at_long_wavelengths": 1.62, "electronic_permittivity": 2.63, "refractive_index_at_589_nm": 1.64, "refractive_index_at_589_nm_by_polarisation": {"along b": 1.63, "at 7° from a": 1.63, "nearly perpendicular to the ab plane": 1.64}, "birefringence_at_long_wavelengths": 0.018, "birefringence_at_589_nm": 0.018, "abbe_number": 64, "onset_of_direct_absorption_at_1_per_μm_eV": 6.26, "onset_above_band_gap_eV": 0.21, "onset_of_direct_absorption_at_10_per_μm_eV": 7.14, "direct_absorption_at_589_nm_per_μm": 0, "efficiency_of_an_ideal_solar_cell_0.5_μm_thick_by_direct_absorption_percent": 0.0}, "structure": {"cell": {"a": 12.986, "b": 6.497, "c": 9.868, "beta": 116.37}, "sites": [["Mg", "4a", 0, 0.1089, 0], ["Mg", "4a", 0.0879, 0.2513, 0.344], ["Mg", "4a", 0.2034, 0.2909, 0.8787], ["Mg", "4a", 0.3091, 0.1168, 0.2389], ["As", "4a", 0.3185, 0.3903, 0.6727], ["As", "4a", 0.4697, 0.1002, 0.058], ["O", "4a", 0.0142, 0.1993, 0.4907], ["O", "4a", 0.0681, 0.4585, 0.7333], ["O", "4a", 0.2144, 0.4453, 0.4985], ["O", "4a", 0.2738, 0.1883, 0.7412], ["O", "4a", 0.3411, 0.4188, 0.2981], ["O", "4a", 0.3425, 0.1556, 0.0604], ["O", "4a", 0.4403, 0.3374, 0.6604], ["O", "4a", 0.452, 0.0942, 0.4368], ["F", "4a", 0.1111, 0.0734, 0.9058], ["F", "4a", 0.1495, 0.1596, 0.1987]], "relaxed_in": "r²SCAN", "starting_structure": "a guess, made by putting other elements into another crystal's structure, and relaxing or resizing it with learned potentials"}, "ground_state": {"method": "r²SCAN", "program": "dft", "energy_above_hull_meV_per_atom": 0, "magnetic_order": "none"}, "notes_on_the_results": {"notes": ["Every transition is moved up by 1.22 eV, which makes the least direct gap 6.10 eV, as in HSE06. The band gap in HSE06 is 6.04 eV, and without phonons nothing is absorbed between the two.", "The transition across r²SCAN's least direct gap, at Γ, is weak: its Kane energy 2|p|²/m is 0.06 eV, as a mean over polarisations. The first transition at that point whose mean Kane energy is 1 eV or more lies 0.17 eV higher.", "Some polarisation reaches 1 per μm at 6.16 eV, and at 6.45 eV all of them do, a spread of 0.28 eV. The first polarisation lies along c and the last along b, 90° apart.", "Up to 13 eV, the mean ε₂, smoothed by 0.1 eV, has peaks of 1.5 at 8.5 eV and 1.5 at 9.9 eV."]}, "run_times": {"this_property": ["HSE06 single point with band energies (32 atoms, 15 k-points, bands at 5 k-points): 54 s on 16 vCPUs (AMD EPYC).", "r²SCAN single point with independent-particle optics, 2 runs (32 atoms, 60 k-points): 24 s (1 k-point for the optics, 56 empty bands) and 9.5 min (86 empty bands, k·p interpolation between the k-points) on 16 vCPUs (AMD EPYC).", "Together these used 2.9 vCPU-hours."]}}